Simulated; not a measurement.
{"formula": "Y2CoPt3Si4", "space_group": "P-4m2", "property": "magnetic moments under pressure", "method": {"name": "r²SCAN, from cells of slightly less and more volume with the shape and atoms relaxed, at 0 K", "program": "dft", "known_error": "In our tests of r²SCAN on three strongly magnetic metals, the net moment's fall with pressure was within 12% of the measured one in two of them, but three times too small in YFe₂, and in 29 crystals whose d ln m/d ln V was 1 or more, another meta-GGA found no magnetic order in half, and typically differed by a factor of two in the rest."}, "notes": ["The values leave out spin–orbit coupling.", "The remaining notes are on the crystal's structure and ground state.", "r²SCAN can give a metal moments that are too large, or that the real one lacks, and can choose the wrong order."], "structure": {"cell": {"a": 4.1, "c": 9.901}, "sites": [["Y", "2g", 0, 0.5, 0.2455], ["Co", "1a", 0, 0, 0], ["Pt", "1b", 0.5, 0.5, 0], ["Pt", "2g", 0, 0.5, 0.6288], ["Si", "1c", 0.5, 0.5, 0.5], ["Si", "1d", 0, 0, 0.5], ["Si", "2g", 0, 0.5, 0.8731]], "relaxed_in": "r²SCAN", "starting_structure": "a calculated one from the Alexandria database"}, "values": {"log_moment_slope_with_log_volume": 2.01, "hydrostatic_bulk_modulus_GPa": 159}, "ground_state": {"method": "r²SCAN", "program": "dft", "energy_above_hull_meV_per_atom": 0, "magnetic_order": "antiferromagnetic"}, "notes_on_the_results": {"notes": ["With 2% less and more volume (steps of 0.02 in ln V), and the shape and atoms relaxed, in the same magnetic order, the pressure changes by +3.33 and −3.03 GPa, which is a bulk modulus of 159 GPa. Each 1% of volume changes a by 0.37% and c by 0.25%.", "The integral of the spin density's size, which is 0.18 μB per atom, changes by −4.10% when squeezed and by +3.95% when stretched, so d ln m/d ln V is 2.01."]}, "run_times": {"this_property": ["r²SCAN relaxation in a fixed cell, 5 runs (20 atoms, 294 k-points, spin-polarised): from 34 s (1 step) to 87 s (4 steps) on 16 vCPUs (AMD EPYC), summing to 5.7 min."]}}